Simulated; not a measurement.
{"formula": "LaMn4Sn6", "space_group": "I-42m", "property": "Mössbauer parameters", "of": {"nucleus": "119Sn"}, "method": {"name": "r²SCAN", "program": "dft", "known_error": "In our tests its isomer shifts missed 27 measured ones by 0.12 mm/s on average, and its splittings were typically a quarter off, and too large for tin(II)."}, "notes": ["The parameters are for atoms at rest. Velocities are for the γ ray of 23.87 keV. The splitting has the sign of eQVzz, for the excited level's tabulated quadrupole moment Q of −132 mb (Stone, IAEA, INDC(NDS)-0833, 2021). A site's number counts its element's sites in the structure's order.", "The hyperfine field rests on the calculated magnetic order, leaves out its orbital and dipolar parts, and isn't given as a value. At Sb in Pd₂MnSb it was 15% too large (Phys. Rev. C 13, OSTI 7362589).", "The isomer shift is against CaSnO₃ or SnO₂, from the density at the nucleus by a straight line that is fitted to the measured shifts of 27 sites. How well it ranks similar crystals hasn't been tested.", "Spin–orbit coupling is left out, which can move the gradients at and beside Sn. In our tests it moved some heavy elements' by next to nothing, and Bi's in Bi₂Se₃ by over half.", "The gradients are those of the magnetic state, whose order, uneven filling of the orbitals or slight distortion can give a site a gradient or an asymmetry that the structure's symmetry forbids.", "Where the asymmetry is near 1, the signs and Vzz's axis say little.", "A range runs over a site's atoms, which the magnetic state makes differ.", "The remaining notes are on the crystal's structure and ground state.", "r²SCAN puts grey tin, the reference for Sn, about 0.1 eV per atom too far below white tin, the metal (against the real difference in Mehl et al., arXiv:2010.07168). So a metal's formation energy can be about 0.1 eV too high for each Sn atom, as our fit to measured intermetallics also finds, with a wide scatter. That changes its energy above the hull only where elemental Sn is a competing phase.", "r²SCAN can give a metal moments that are too large, or that the real one lacks, and can choose the wrong order.", "r²SCAN's large moments on Mn made several metals' volumes over 5% too large in our tests."], "caution": "The crystal's structure or ground state is in some doubt; see the notes after the results.", "values": {"sites": {"Sn1": {"isomer_shift_mm_per_s": 2.07, "quadrupole_splitting_mm_per_s": -1.4, "Vzz_1e21_V_per_m2": 16.9, "asymmetry": 0.12, "Vzz_axis": "along c", "contact_hyperfine_field_T": null}, "Sn2": {"isomer_shift_mm_per_s": {"from": 2.17, "to": 2.2}, "quadrupole_splitting_mm_per_s": {"from": -1.98, "to": 2.19}, "Vzz_1e21_V_per_m2": {"from": -23.5, "to": 21.0}, "asymmetry": {"from": 0.88, "to": 0.93}, "contact_hyperfine_field_T": null}}, "mean_isomer_shift_mm_per_s": 2.14}, "structure": {"cell": {"a": 7.106, "c": 9.76}, "sites": [["La", "2a", 0, 0, 0], ["Mn", "8i", 0.1483, 0.1483, 0.4196], ["Sn", "4c", 0, 0.5, 0], ["Sn", "8i", 0.2017, 0.2017, 0.7024]], "relaxed_in": "r²SCAN", "starting_structure": "a guess, made by putting other elements into a known structure and scaling its cell"}, "ground_state": {"method": "r²SCAN", "program": "dft", "energy_above_hull_meV_per_atom": 97, "magnetic_order": "antiferromagnetic"}, "notes_on_the_results": {"notes": ["At Sn1 the calculation gives a contact hyperfine field of zero.", "At Sn2 the calculation gives a contact hyperfine field of size 17.0 to 41.7 T.", "By Löwdin's projections, Sn1's valence shell holds 1.51 s and 2.83 p electrons, of which the p orbital along the axis of Vzz holds 0.80 electrons, and the two across it 1.02 each on average; Sn2's valence shell holds 1.56 s and 2.82 p electrons, of which the p orbital along the axis of Vzz holds 1.13 electrons, and the two across it 0.85 each on average. These counts move charge from anions to cations, so they compare only between sites with like neighbours, and to about 0.03 electron. In our tests such counts followed large changes of a gradient, but not always those of about 10%. In a few test crystals an s electron was worth about +3.6 mm/s of shift, and a p electron −0.4.", "The remaining notes are on the crystal's structure and ground state.", "In its magnetic order, a distortion strains the crystal by up to 0.4% and shifts atoms by up to 0.02 Å, which is averaged out in the structure that is given."]}, "run_times": {"this_property": ["r²SCAN single point with electric field gradients, 2 runs (22 atoms, spin-polarised): 3.0 min (192 k-points) and 5.6 min (392 k-points) on 16 vCPUs (AMD EPYC).", "r²SCAN single point (22 atoms, 192 k-points, spin-polarised): 4.0 min on 16 vCPUs (AMD EPYC).", "Together these used 3.3 vCPU-hours."]}}